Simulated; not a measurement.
{"formula": "Ti3SnO", "space_group": "Pm-3m", "property": "Bader charges", "method": {"name": "r²SCAN, with Bader's analysis of the density", "program": "our DFT code", "known_error": "In our tests on over 100 crystals, our DFT code's and VASP's mean charges of an element differed by 0.01 e in the median, and by about 0.3 e at most, in perchlorates, where our DFT code's match a calculation with all the electrons."}, "notes": ["A Bader charge is not an oxidation state: in a salt it's usually smaller, and in an alloy it also counts how the atoms share the space.", "Our own script averages the atoms' charges, and gives any maximum of the density on a bond between two like atoms of a non-metal or metalloid to those atoms.", "Electrons between the atoms, as in an electride, count as an atom's unless the density has a maximum there.", "The values leave out spin–orbit coupling.", "The remaining notes are on the crystal's structure and ground state.", "r²SCAN can give a metal moments that are too large, or that the real one lacks, and can choose the wrong order."], "caution": "The crystal's structure or ground state is in some doubt; see the notes after the results.", "values": {"mean_charges_e": {"Ti": 1.1, "Sn": -1.75, "O": -1.55}, "mean_basin_volumes_Å3": {"Ti": 11.8, "Sn": 28.9, "O": 10.1}}, "structure": {"cell": {"a": 4.207}, "sites": [["Ti", "3c", 0, 0.5, 0.5], ["Sn", "1a", 0, 0, 0], ["O", "1b", 0.5, 0.5, 0.5]], "relaxed_in": "r²SCAN", "starting_structure": "a calculated one from the Open Quantum Materials Database"}, "ground_state": {"method": "r²SCAN", "program": "our DFT code", "energy_above_hull_meV_per_atom": 92, "magnetic_order": "ferromagnetic"}, "notes_on_the_results": {"notes": ["The remaining notes are on the crystal's structure and ground state.", "Another structure of this formula, one from OQMD in space group Cmcm, lies 33 meV per atom below the crystal."]}, "run_times": {"this_property": ["Our DFT code, r²SCAN single point with Bader charges (5 atoms, 12×12×12 k-mesh, spin-polarised): 22 s on 4 vCPUs (AMD EPYC)."]}}